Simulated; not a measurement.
{"film": "amorphous InGaZnO₄ of low density (4.75 g/cm³)", "defect": "one H in an oxygen vacancy", "method": "Plane-wave PAW DFT in VASP 6.6.1, with the potentials In_d, Ga_d_GW, Zn, O and H, at 450 eV, in a periodic amorphous cell of about 72 metal atoms, made self-consistent at the one k-point (¼, ¼, ¼). Each run begins with a rough one in PBEsol, which in a charged cell gives a BRMIX warning, as it starts from neutral atoms. Every run is a single point at a structure that r²SCAN relaxed in our DFT code, in a cell that a learned potential had quenched. A defect's structure is a minimum from a search about one site. It needn't be the lowest there, nor its charge the stable one. The cell has one defect for about 100 O, and a uniform background cancels any charge. Its O are matched to the perfect film's by the least movement, which also names any vacant site, and a distance from the defect is from the nearest of that site and its H. r²SCAN and LAK are meta-GGAs, and HSE06 is a screened hybrid. A hyperfine coupling, as ESR or ENDOR sees it, is between the cell's one unpaired electron and a nucleus, with the atoms at rest, scalar relativity and no spin–orbit coupling. It has an isotropic (Fermi contact) part and a dipolar one, and its principal values include both. The core's polarisation is included for O, and left out for the metals. The nuclear g-factors are 5.586 for ¹H, −0.758 for ¹⁷O, 1.231 for ¹¹⁵In, 1.344 for ⁶⁹Ga and 0.350 for ⁶⁷Zn, from PySCF's table. An atom's spin is that within its own sphere, so the atoms' spins add up to less than one, and H's small sphere holds only about 37% of a neutral H atom's. The spread is the share of the atoms over which the spin lies, by the participation ratio of their spins' sizes. The pattern's standard deviation is that in field of all the ESR lines together, resolved splittings included, from the couplings of all the cell's In, Ga and H, taken as those isotopes, over all directions, at a g of 2 and in a much greater field. It isn't one line's width, and where one nucleus gives most of it, ESR may see separate lines. In, Ga and Zn count as bonded to O within 2.65, 2.35 and 2.5 Å, and to H within 2.45, 2.2 and 2.25, and H to O within 1.3.", "film's_making": "The film is modelled by 8 cubic, periodic and stoichiometric cells of 168 atoms, with no surface and no hydrogen of their own. A learned potential cooled each from a melt, at 10 K/ps from 1,900 to 700 K, in a swollen box that it then released, which left it less dense, with wider voids. r²SCAN relaxed the cells to zero pressure, though a cube keeps a shear stress of about 1 GPa, and aged them: it put a vacancy (neutral, and +2) or a proton at each O, or a hydride beside each metal atom, relaxed, undid that and relaxed again, and kept any form that was over 0.04 eV lower with no O–O or metal–metal bond. A wider search can still find lower ones. A sputtered or ALD film isn't made so, and its structure may differ.", "known_errors": "Such a form is almost never the stable one, and many sites have none. Of about 2,100, 99% lay over the mean of the two neighbouring charges in HSE06, and a neutral H atom by 1.7 to 3.2 eV. In eight small radicals in r²SCAN, each element's largest principal values were on average within 3% of those of PySCF with all electrons. In another, whose spin lies in a p orbital of O, r²SCAN's isotropic part there was 50% too large, and HSE06's 4%. At a Zn with spin in its d shell, the core's term that is left out can exceed the isotropic coupling. In six defects' cells in r²SCAN, four k-points moved the largest isotropic coupling by at most 3%, though in three the gap closed, so a larger cell, which wasn't tried, might not hold the electron so. LAK's and HSE06's values are at r²SCAN's structure, and would differ at their own. No second code has repeated a film.", "lab_check": "Against the largest principal values at ten nuclei, of interstitial Zn in ZnSe, H in CaF₂, muonium in MgO and the radicals ZnH, GaO and InO, HSE06's median miss was 5%, with eight within 30%, which passes our bars of 15% and three quarters. r²SCAN's was 5%, and LAK's 6%. But the only Ga and In among them, in GaO and InO, were 46 and 68% too small in HSE06, 30 and 44% in r²SCAN, and 10 and 12% in LAK. We found no measured coupling of a vacancy, or in a film.", "series": "Hyperfine couplings: single H atoms in oxygen vacancies in amorphous InGaZnO₄ of low density (4.75 g/cm³)", "cell": {"name": "cell 6, site 84", "atoms_with_no_defect": "In24 Ga24 Zn24 O96", "side_Å": 13.84, "film's_density_g/cm³": 4.75}, "charge": "0", "hydrogen_is": "H on metal", "metals_about_the_vacant_site_in_the_perfect_film": "InGa2Zn", "atoms_within_4_Å_of_the_defect_or_described_below,_by_their_numbers_in_this_cell,_xyz_in_Å": "the vacant site: 0.87 1.20 -3.24; H 167: 0.00 0.00 0.00; Ga 35: -1.35 -0.62 0.52; Ga 26: -0.22 2.48 -2.75; In 14: 1.14 1.77 0.51; O 158: -1.03 0.89 -2.14; O 142: 1.16 2.68 -1.52; O 94: 0.23 3.08 -4.44; O 103: -1.02 -1.38 2.12; Zn 55: 2.05 3.00 -4.95; O 97: 2.85 -0.63 -2.62; O 81: -0.81 2.53 0.89; O 115: 2.75 0.54 0.27; O 140: -2.05 -1.75 -0.83; O 159: -2.72 0.68 0.65; O 100: 1.27 0.73 2.50; Ga 28: -1.13 -0.89 -2.58; O 166: 0.26 -2.06 -2.15; Zn 61: -2.10 2.10 -0.68; Ga 25: 0.03 -0.35 3.26; Ga 42: 2.66 3.73 -1.84; Zn 58: -0.51 -3.27 -0.88; O 118: 3.09 3.90 -3.61; O 144: 0.49 -3.41 0.74; O 83: -1.77 3.38 -2.26; Ga 32: 2.05 -2.22 -2.51; In 8: -2.08 1.84 2.53; O 79: 3.22 2.24 -6.12", "about_this_form": ["A wider search in r²SCAN has since found a lower form at this site and charge."], "electrons": "one more than O²⁻, OH⁻, H⁻ and H₂ need", "spin's_spread": {"r²SCAN": 0.016, "LAK": 0.017, "HSE06": 0.015}, "atom_with_the_most_spin_in_its_sphere": {"r²SCAN": "Ga 28", "LAK": "Ga 28", "HSE06": "Ga 28"}, "nuclei,_which_are_any_H_and_the_atoms_with_the_most_spin_or_contact_density": [{"nucleus": "¹H of atom 167", "neighbours_(and_how_many_O_each_metal_has)": "Ga at 1.57 Å (3 O), In at 2.17 Å (5 O); nearest O at 2.54 and 2.72 Å", "spin_in_s,_p_and_d": {"r²SCAN": "0.003 0.000 0.000", "LAK": "0.002 0.000 0.000", "HSE06": "0.002 0.000 0.000"}, "isotropic_coupling_MHz": {"r²SCAN": 9.9, "LAK": 9.3, "HSE06": 7.4}, "principal_values_MHz": {"r²SCAN": [8.6, 9.0, 12.2], "LAK": [8.0, 8.3, 11.5], "HSE06": [6.1, 6.5, 9.7]}}, {"nucleus": "⁶⁹Ga of atom 28", "neighbours": "O at 1.84, 1.86 and 2.16 Å; nearest metal Zn at 2.99 Å", "from_the_defect_Å": 2.95, "in_the_perfect_film": "O at 1.85, 1.94, 1.96, 1.96 and 2.02 Å; nearest metal Ga at 2.77 Å", "moved_from_there_Å": 2.57, "spin_in_s,_p_and_d": {"r²SCAN": "0.217 0.122 0.005", "LAK": "0.215 0.112 0.003", "HSE06": "0.225 0.121 0.009"}, "isotropic_coupling_MHz": {"r²SCAN": 4288, "LAK": 4351, "HSE06": 4413}, "principal_values_MHz": {"r²SCAN": [4214, 4216, 4435], "LAK": [4275, 4277, 4501], "HSE06": [4337, 4338, 4563]}}, {"nucleus": "¹⁷O of atom 158", "neighbours_(and_how_many_O_each_metal_has)": "Ga at 1.84 Å (3 O), Ga at 1.88 Å (4 O), Zn at 2.17 Å (5 O)", "from_the_defect_Å": 2.23, "in_the_perfect_film": "Ga at 1.84 Å (4 O), Ga at 2.02 Å (5 O), In at 2.25 Å (6 O), Zn at 2.35 Å (5 O)", "moved_from_there_Å": 1.63, "spin_in_s,_p_and_d": {"r²SCAN": "0.011 0.087 0.000", "LAK": "0.011 0.095 0.000", "HSE06": "0.011 0.082 0.000"}, "isotropic_coupling_MHz": {"r²SCAN": -94, "LAK": -97, "HSE06": -94}, "principal_values_MHz": {"r²SCAN": [-76, -77, -129], "LAK": [-79, -80, -131], "HSE06": [-76, -77, -128]}}, {"nucleus": "¹⁷O of atom 166", "neighbours_(and_how_many_O_each_metal_has)": "Ga at 1.84 Å (4 O), Ga at 1.86 Å (3 O), Zn at 1.91 Å (4 O)", "from_the_defect_Å": 2.99, "in_the_perfect_film": "Ga at 1.82 Å (4 O), Zn at 1.91 Å (4 O), Ga at 1.94 Å (5 O)", "moved_from_there_Å": 0.4, "spin_in_s,_p_and_d": {"r²SCAN": "0.010 0.063 0.000", "LAK": "0.010 0.069 0.000", "HSE06": "0.011 0.061 0.000"}, "isotropic_coupling_MHz": {"r²SCAN": -95, "LAK": -95, "HSE06": -94}, "principal_values_MHz": {"r²SCAN": [-81, -82, -121], "LAK": [-82, -83, -121], "HSE06": [-81, -81, -120]}}, {"nucleus": "⁶⁹Ga of atom 32", "neighbours": "O at 1.78, 1.84, 1.86 and 1.97 Å; nearest metal Ga at 2.94 Å", "from_the_defect_Å": 3.69, "in_the_perfect_film": "O at 1.80, 1.82, 1.84 and 1.90 Å; nearest metal Ga at 2.77 Å", "moved_from_there_Å": 0.35, "spin_in_s,_p_and_d": {"r²SCAN": "0.003 0.004 0.001", "LAK": "0.002 0.003 0.001", "HSE06": "0.002 0.004 0.001"}, "isotropic_coupling_MHz": {"r²SCAN": 50.4, "LAK": 43.2, "HSE06": 45.5}, "principal_values_MHz": {"r²SCAN": [47.0, 47.1, 56.9], "LAK": [39.9, 40.1, 49.7], "HSE06": [42.2, 42.4, 51.8]}}, {"nucleus": "⁶⁷Zn of atom 61", "neighbours": "O at 2.05, 2.06, 2.07, 2.08 and 2.17 Å; nearest metal Ga at 2.82 Å", "from_the_defect_Å": 3.05, "in_the_perfect_film": "O at 1.95, 1.99, 2.02, 2.09 and 2.35 Å; nearest metal Ga at 2.86 Å", "moved_from_there_Å": 0.17, "spin_in_s,_p_and_d": {"r²SCAN": "0.002 0.001 0.002", "LAK": "0.002 0.001 0.002", "HSE06": "0.002 0.001 0.001"}, "isotropic_coupling_MHz": {"r²SCAN": 9.7, "LAK": 8.5, "HSE06": 7.9}, "principal_values_MHz": {"r²SCAN": [8.9, 9.5, 10.6], "LAK": [7.8, 8.3, 9.5], "HSE06": [7.3, 7.6, 8.7]}}, {"nucleus": "⁶⁹Ga of atom 26", "neighbours": "O at 1.85, 1.86, 1.86 and 1.88 Å; nearest metal Zn at 2.82 Å", "from_the_defect_Å": 1.75, "in_the_perfect_film": "O at 1.85, 1.85, 1.85 and 1.88 Å; nearest metal Zn at 2.69 Å", "moved_from_there_Å": 0.31, "spin_in_s,_p_and_d": {"r²SCAN": "0.002 0.001 0.001", "LAK": "0.002 0.001 0.001", "HSE06": "0.002 0.002 0.001"}, "isotropic_coupling_MHz": {"r²SCAN": 38.6, "LAK": 29.9, "HSE06": 33.8}, "principal_values_MHz": {"r²SCAN": [36.3, 36.8, 42.8], "LAK": [27.5, 28.3, 34.0], "HSE06": [31.5, 31.9, 38.2]}}], "ESR_pattern's_standard_deviation_mT": {"whole": {"r²SCAN": 171.4, "LAK": 173.9, "HSE06": 176.3}, "without_the_nucleus_that_adds_most": {"r²SCAN": 4.0, "LAK": 3.3, "HSE06": 2.9}}, "run_times": ["r²SCAN single point with spin, and hyperfine couplings, in VASP (168 atoms): 1,948 s on 16 vCPUs (AMD EPYC).", "LAK single point with spin, and hyperfine couplings, in VASP (168 atoms): 2,331 s on 16 vCPUs (Intel Xeon).", "HSE06 single point with spin, and hyperfine couplings, in VASP (168 atoms): 4,615 s on 32 vCPUs (Intel Xeon)."]}